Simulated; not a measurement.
{"formula": "Ba2CuReO6", "space_group": "R-3m", "property": "band gap", "method": {"name": "HSE06, without phonons or spin–orbit coupling, but for the values that name the coupling", "program": "dft", "known_error": "In our tests on nine compounds of Cu with an early transition metal, HSE06 was usually too wide, by 0.3 eV on average, and in two such oxides of Ag it was within 0.25."}, "notes": ["The change that spin–orbit coupling makes to the gap is from HSE06 made self-consistent with it.", "The remaining notes are on the crystal's structure and ground state.", "r²SCAN binds monovalent Cu in oxides too weakly against divalent Cu and the metal, by about 0.1 eV for each Cu atom in our test against measurement. So it makes Cu₂O unstable against CuO and Cu, though the real one is stable."], "structure": {"cell": {"a": 5.829, "c": 28.408}, "sites": [["Ba", "6c", 0, 0, 0.1273], ["Ba", "6c", 0, 0, 0.2792], ["Cu", "6c", 0, 0, 0.394], ["Re", "3a", 0, 0, 0], ["Re", "3b", 0, 0, 0.5], ["O", "18h", 0.1512, 0.8488, 0.0391], ["O", "18h", 0.1534, 0.8466, 0.462]], "relaxed_in": "r²SCAN", "starting_structure": "a calculated one from the Alexandria database"}, "values": {"band_gap_eV": 1.64, "gap_type": "direct", "valence_top_at": "Γ", "conduction_bottom_at": "Γ", "least_direct_gap_eV": 1.64, "band_gap_with_spin_orbit_eV": 1.55, "least_direct_gap_with_spin_orbit_eV": 1.55}, "ground_state": {"method": "r²SCAN", "program": "dft", "energy_above_hull_meV_per_atom": 26, "band_gap_eV": 0.81, "band_gap_with_spin_orbit_eV": 0.73, "magnetic_order": "none"}, "run_times": {"this_property": ["HSE06 single point with band energies (20 atoms, 64 k-points, bands at 3 k-points): 36 s on 16 vCPUs (AMD EPYC).", "HSE06 single point (20 atoms, 16 k-points): 12 s on 16 vCPUs (Intel Xeon).", "HSE06+SOC single point (20 atoms, 16 k-points): 2.1 min on 16 vCPUs (Intel Xeon).", "Together these used 47 vCPU-minutes."]}}